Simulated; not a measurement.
{"property": "core-level binding energies and their shifts (XPS)", "surface": "Ru(0001), with a quarter layer of O in hcp hollows (2×2)", "species": "HfCp2Me2 (bis(cyclopentadienyl)dimethylhafnium), after a reaction on the surface. It is split into C11H13Hf (bonded to the surface's O) and CH3 (bonded to the surface's Ru). Within the adsorbate 1 Hf–C bond opened.", "structure_from": "r²SCAN+rVV10 in our DFT code relaxed it, after a search with a learned potential. That search was for the whole adsorbate and met this product on the way, so other products may lie lower, and the barrier to it wasn't calculated. In that functional it lies at -2.64 eV from the clean slab and the free adsorbate.", "series": ["Core levels of the products of the adsorption of compounds of Hf on Ru(0001), with a quarter layer of O in hcp hollows (2×2), changing the ligands", "Core levels of the products of the adsorption of HfCp2Me2 on metals with adsorbed O, changing the metal, with its usual cover of O", "Core levels of the products of the adsorption of HfCp2Me2 on the metals, nitrides and oxides that meet in selective deposition, changing the surface", "Core levels of the products of the adsorption of HfCp2Me2 on Ru(0001), changing how the surface is ended"], "slab": "The slab was cut from the bulk crystal, with 4 atomic layers. The lowest 2 are held at the bulk's places. Here its cell has 64 Ru, 4 O, Hf, 12 C and 16 H in all, on 1.01 nm², which makes 0.99 of the added species per nm².", "definition": "A binding energy is the energy that takes one electron out of that atom's core shell, with the other electrons relaxed and the nuclei held, as in the main line of an X-ray photoelectron spectrum (XPS). It counts from the Fermi level. For a shift from a gas, the clean face's work function is added. A shift is this line less the other, so that a positive one is a higher binding energy. Its initial-state part is the change in the depth of the shell's Kohn–Sham level without a hole, and its final-state part is the rest, which is negative where the hole is better screened. Satellites, multiplets and vibrations are left out.", "method": "Plane-wave PAW DFT in VASP 6.6.1, in r²SCAN, RPBE and PBEsol, all on that one structure, with a cutoff of 450 eV, real-space projectors, Gaussian smearing of 0.15 eV, a shifted 3×3 mesh, and the Coulomb kernel cut off across the vacuum. The PAW files are Ru, O, Hf_sv_GW, C and H. Each energy is the difference of two self-consistent total energies, with and without the hole (ΔSCF). The hole is spherical and has no spin, and the rest of the core is frozen. The runs have no spin. The electron goes to the Fermi level. Our own classical correction, for a charge and its mirror image with the calculated dipole, takes out the repulsion of the hole's periodic images. Charges are Bader's, from critic2, and count the hole's own. They're only a rough guide to a shift, since a hole makes its atom's basin swell, and the border between two atoms of one element moves easily. So a species' gain of Bader electrons overstates what the hole draws from the slab, most of all where its atom is bonded to the surface. A bond here is a distance within about 0.4 Å of the sum of two covalent radii.", "scale": "The calculation gives only differences, so each functional is made to match one measured line of each element, which no shift depends on: Hf 4f7/2 at 14.2 eV from the Fermi level in hafnium (as given by the X-Ray Data Booklet); C 1s at 290.84 eV in CH4 gas (as given by Wang and Chong, 2025); Ru 3d5/2 at 280 eV from the Fermi level in ruthenium (as given by the X-Ray Data Booklet); O 1s at 539.9 eV in H2O gas (as given by Ozaki et al., 2016).", "known_errors": "Our lab check was on faces of metals, clean and with atoms or small molecules. r²SCAN missed 19 measured shifts of the substrate's own top atoms by 0.07 eV on average, or 20% of their mean size (RPBE by 0.06 eV and PBEsol by 0.06 eV), and by 0.1 at most, and had the right sign in 15 of the 15 of 0.2 eV or more. It missed 34 binding energies by 0.20 eV on average, or 0.05% (RPBE by 0.26 eV and PBEsol by 0.27 eV), and by 0.7 at most. In a change of those from one species or surface to another it missed by 0.29 eV, or 23% of the changes' mean size. That met our own marks. It had no case like this one, with such a species on this sort of substrate, so these values' errors may be larger. A transition metal's own line in a compound is less sure: r²SCAN missed 6 measured shifts of Ti, Cr, Fe and Co between gases by 0.45 eV on average, or 18% (HSE06 by 0.30 eV). The scale of Hf is set in a metallic crystal, and carries over to other materials less well. On such scales r²SCAN's binding energies of gases were off from measurements by -0.1 to +0.1 eV for Sn, -1.2 to -0.3 eV for Ti, -1.1 to -0.3 eV for Cr, +0.3 to +0.4 eV for Fe and +0.2 to +0.9 eV for Co (at most 0.3%), and no other element was tested. A distance between such a line and another element's has that error too, and shifts between like compounds should be surer. On the molecules by which we chose the PAW files, r²SCAN's shifts differed on average from those of all-electron PySCF, whose whole core relaxes, by 0.04 eV for Hf (2%; 3 molecules; 0.25 eV in the final-state part alone), 0.05 eV for C (1%; 10 molecules; 0.03 eV in the final-state part alone), 0.34 eV for Ru (5%; 3 molecules; 0.07 eV in the final-state part alone) and 0.03 eV for O (2%; 8 molecules; 0.05 eV in the final-state part alone). In tests on Al, Cu or Ru, a line moved by 0.02 eV on average and 0.07 at most with the holes twice as far apart, at the same coverage (6 holes, in PBEsol); by 0.01 eV on average and 0.02 at most with a finer k-mesh (6 holes, in PBEsol); by 0.04 eV on average and 0.14 at most with a cutoff of 600 eV and exact projectors (6 holes, in r²SCAN). At the top of a tall species the holes' distance moved one by 0.11 eV. No thicker slab of a metal was tested. No shift of a surface species from a free molecule was checked against measurements, and such a one also has the error of the face's vacuum level. The lines are for this coverage, and include the field of the species in the other cells. In three PBEsol tests outside metals, a quarter of the coverage moved a line by 0.14 to 0.37 eV, or 14 to 27% of the species' change to the vacuum level. A line also depends on its structure: bonds 0.02 Å shorter moved one molecule's Hf 4f by 0.22 eV.", "substrate": {"about": "Its own lines are of a hole in a supercell of 96 atoms of the bulk crystal, at the slab's calculated lattice. The scales' crystals have lattices of their own, so even a pure metal's line can differ a little from the one that sets its scale.", "binding_energy_eV": {"Ru 3d5/2": {"r²SCAN": 279.99, "RPBE": 280.0, "PBEsol": 279.99}}, "clean_face's_work_function_eV": {"r²SCAN": 5.21, "RPBE": 5.02, "PBEsol": 5.3}, "work_function_with_the_species_in_r²SCAN_eV": 3.83}, "lines": [{"line": "Hf 4f7/2", "atom": "Hf1", "which_is": "Hf in C11H13Hf, bonded to 11 C, and to O of the surface", "atoms_like_it_with_itself": 1, "bond_lengths_ang": {"C": "2.27 to 2.56", "surface O": [2.08]}, "height_over_the_clean_face's_outermost_heavy_atom_ang": 2.1, "binding_energy_eV": {"r²SCAN": 15.69, "RPBE": 15.54, "PBEsol": 15.4}, "shifts": [{"from": "free HfCp2Me2's Hf bonded to 12 C", "eV": {"r²SCAN": -0.06, "RPBE": -0.22, "PBEsol": -0.09}, "initial-state_part_in_r²SCAN_eV": 1.86, "final-state_part_in_r²SCAN_eV": -1.92}], "in_r²SCAN": {"bader_charge_without_and_with_the_hole_e": [2.17, 1.98], "species'_gain_of_bader_electrons_with_the_hole": 0.75, "correction_for_the_hole's_images_already_included_eV": -0.04}}, {"line": "C 1s", "atom": "C2", "which_is": "C in CH3, bonded to 3 H, and to Ru of the surface", "atoms_like_it_with_itself": 1, "bond_lengths_ang": {"H": [1.09, 1.09, 1.09], "surface Ru": [2.14]}, "height_over_the_clean_face's_outermost_heavy_atom_ang": 1.0, "binding_energy_eV": {"r²SCAN": 282.59, "RPBE": 282.68, "PBEsol": 282.7}, "shifts": [{"from": "free HfCp2Me2's C bonded to 3 H and Hf", "eV": {"r²SCAN": -0.63, "RPBE": -0.71, "PBEsol": -0.56}, "initial-state_part_in_r²SCAN_eV": 1.87, "final-state_part_in_r²SCAN_eV": -2.5}], "in_r²SCAN": {"bader_charge_without_and_with_the_hole_e": [-0.21, -1.14], "species'_gain_of_bader_electrons_with_the_hole": 0.66, "correction_for_the_hole's_images_already_included_eV": -0.01}}, {"line": "C 1s", "atom": "C3", "which_is": "C in C11H13Hf, bonded to H, 2 C and Hf", "atoms_like_it_with_itself": 10, "bond_lengths_ang": {"H": [1.08], "C": [1.41, 1.42], "Hf": [2.53]}, "height_over_the_clean_face's_outermost_heavy_atom_ang": 3.3, "binding_energy_eV": {"r²SCAN": 284.72, "RPBE": 284.69, "PBEsol": 284.69}, "shifts": [{"from": "free HfCp2Me2's C bonded to H, 2 C and Hf", "eV": {"r²SCAN": -0.21, "RPBE": -0.34, "PBEsol": -0.24}, "initial-state_part_in_r²SCAN_eV": 1.33, "final-state_part_in_r²SCAN_eV": -1.54}], "in_r²SCAN": {"bader_charge_without_and_with_the_hole_e": [-0.1, -1.27], "species'_gain_of_bader_electrons_with_the_hole": 0.58, "range_of_the_like_atoms'_initial-state_shifts_from_this_one_eV": [-0.09, 0.08], "correction_for_the_hole's_images_already_included_eV": -0.11}}, {"line": "C 1s", "atom": "C4", "which_is": "C in C11H13Hf, bonded to 3 H and Hf", "atoms_like_it_with_itself": 1, "bond_lengths_ang": {"H": [1.09, 1.09, 1.1], "Hf": [2.27]}, "height_over_the_clean_face's_outermost_heavy_atom_ang": 2.0, "binding_energy_eV": {"r²SCAN": 282.65, "RPBE": 282.7, "PBEsol": 282.67}, "shifts": [{"from": "free HfCp2Me2's C bonded to 3 H and Hf", "eV": {"r²SCAN": -0.57, "RPBE": -0.69, "PBEsol": -0.59}, "initial-state_part_in_r²SCAN_eV": 1.36, "final-state_part_in_r²SCAN_eV": -1.93}], "in_r²SCAN": {"bader_charge_without_and_with_the_hole_e": [-0.47, -1.24], "species'_gain_of_bader_electrons_with_the_hole": 0.45, "correction_for_the_hole's_images_already_included_eV": -0.06}}, {"line": "Ru 3d5/2", "atom": "Ru5", "which_is": "surface Ru bonded to 9 Ru, and to C of the species", "atoms_like_it_with_itself": 1, "bond_lengths_ang": {"Ru": "2.58 to 2.71", "species C": [2.14]}, "height_over_the_clean_face's_outermost_heavy_atom_ang": -1.2, "binding_energy_eV": {"r²SCAN": 279.65, "RPBE": 279.67, "PBEsol": 279.68}, "shifts": [{"from": "the substrate's own line", "eV": {"r²SCAN": -0.35, "RPBE": -0.32, "PBEsol": -0.32}, "initial-state_part_in_r²SCAN_eV": -0.32, "final-state_part_in_r²SCAN_eV": -0.03}], "in_r²SCAN": {"bader_charge_without_and_with_the_hole_e": [0.13, -0.21], "correction_for_the_hole's_images_already_included_eV": 0.0}}, {"line": "O 1s", "atom": "O6", "which_is": "surface O bonded to 3 Ru, and to Hf of the species", "atoms_like_it_with_itself": 1, "bond_lengths_ang": {"Ru": [2.1, 2.13, 2.15], "species Hf": [2.08]}, "height_over_the_clean_face's_outermost_heavy_atom_ang": 0.2, "binding_energy_eV": {"r²SCAN": 530.63, "RPBE": 530.67, "PBEsol": 530.91}, "in_r²SCAN": {"bader_charge_without_and_with_the_hole_e": [-1.1, -0.77], "correction_for_the_hole's_images_already_included_eV": -0.01}}], "agreement_of_the_functionals": {"shifts_whose_sign_they_agree_on": 4, "shifts_whose_sign_they_disagree_on": 0, "other_shifts_within_0.1_eV_of_zero_in_one_or_more": 1, "their_mean_span": "0.12 eV, or 32% of the shifts' mean size"}, "clean_face's_top_atoms'_binding_energies_in_r²SCAN_eV": ["O bonded to 3 Ru, 0.0 Å deep: 530.12", "Ru bonded to O and 9 Ru, 1.1 Å deep: 280.10", "Ru bonded to 9 Ru, 1.2 Å deep: 279.49", "Ru bonded to 12 Ru, 3.2 Å deep: 280.20"], "structure": {"about": "In Å, with z along the outward normal. The atoms with lines are numbered, and the rest of the species and the slab's nearest atoms follow.", "cell_ang": [[10.788, 0.0, 0.0], [-5.394, 9.343, 0.0], [0.0, 0.0, 23.0]], "atoms": ["Hf1 0.00 0.00 0.00", "C2 3.53 2.06 -1.17", "C3 -1.61 1.55 1.20", "C4 -2.05 -0.98 -0.08", "Ru5 3.45 2.03 -3.30", "O6 0.73 0.43 -1.90", "C -0.45 1.43 2.00", "C 0.63 2.03 1.30", "C 0.13 2.53 0.08", "C -1.24 2.22 0.01", "H -2.59 1.18 1.44", "H -0.40 0.97 2.98", "H 1.65 2.12 1.64", "H 0.71 3.04 -0.68", "H -1.92 2.49 -0.80", "C 1.87 -0.85 1.41", "C 0.70 -1.51 1.87", "C 0.27 -2.39 0.85", "C 1.17 -2.27 -0.23", "C 2.16 -1.32 0.11", "H 2.45 -0.13 1.96", "H 0.22 -1.37 2.83", "H -0.59 -3.03 0.89", "H 1.16 -2.90 -1.12", "H 2.99 -1.01 -0.51", "H 2.69 1.48 -0.77", "H 4.46 1.61 -0.81", "H 3.46 3.08 -0.80", "H -2.37 -1.20 0.95", "H -2.06 -1.93 -0.62", "H -2.82 -0.34 -0.52", "Ru -0.65 -0.34 -3.28", "Ru 2.16 -0.34 -3.28", "Ru 0.75 2.08 -3.28", "Ru 0.76 -2.62 -3.34", "O -4.63 0.46 -2.14", "O -1.94 -4.19 -2.13", "Ru 4.82 2.82 -5.35", "Ru 3.46 0.46 -5.36", "Ru 2.09 2.82 -5.36", "Ru -1.93 2.02 -3.35", "Ru 4.72 -0.35 -3.26", "Ru 2.02 4.32 -3.26", "Ru 6.16 2.12 -3.26", "Ru 4.89 4.33 -3.26", "Ru -1.94 -2.55 -3.27", "Ru -3.21 -0.35 -3.27", "O -1.92 5.15 -2.13", "Ru -0.50 4.32 -3.26", "Ru 7.43 4.32 -3.26", "Ru 3.46 -2.55 -3.27", "Ru 0.76 0.47 -5.40"]}, "run_times": ["the ground state of a slab in VASP, in PBEsol and then RPBE and then r²SCAN (97 atoms): 2,683 s on 16 vCPUs (AMD EPYC).", "a core hole of a slab in VASP, in PBEsol and then RPBE and then r²SCAN, 6 runs (97 atoms): 2,045 to 3,685 s each on 16 vCPUs (AMD EPYC, Intel Xeon)."]}